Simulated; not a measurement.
{"formula": "TlHP2O7", "space_group": "P2_1/c", "property": "lattice thermal conductivity", "of": {"temperature_K": 600}, "method": {"name": "the phonons' Boltzmann equation with three-phonon, four-phonon and isotope scattering, and wave-like tunnelling between branches, on forces from r²SCAN", "program": "The DFT code, phono3py 4.13 and FourPhonon 1.3, with our own scripts for the force constants", "known_error": "In our tests near 300 K, some in PBEsol, crystals that were too anharmonic for this method or had imaginary modes came out at 0.3 to 4 times the measured value."}, "notes": ["Wavevectors q are in the reciprocal axes of the conventional cell.", "The vibrations are calculated without spin–orbit coupling, which can shift them with such heavy atoms.", "The remaining notes are on the crystal's structure and ground state.", "The gap in r²SCAN is typically 20 to 30% too narrow, by our tests."], "caution": "Some of these results are doubtful; see the notes after them.", "values": {"conductivity_W_per_m_K": null}, "structure": {"cell": {"a": 7.278, "b": 9.026, "c": 9.928, "beta": 119.35}, "sites": [["Tl", "4e", 0.0246, 0.2074, -0.0011], ["H", "4e", 0.444, 0.5558, 0.7892], ["P", "4e", 0.0606, 0.0067, 0.7358], ["P", "4e", 0.442, 0.6415, 0.2675], ["O", "4e", -0.0031, 0.5067, 0.3631], ["O", "4e", 0.0606, 0.1709, 0.7036], ["O", "4e", 0.0708, 0.0855, 0.4049], ["O", "4e", 0.2992, 0.5528, 0.3208], ["O", "4e", 0.3221, 0.7235, 0.6735], ["O", "4e", 0.3641, 0.1808, 0.0845], ["O", "4e", 0.4833, 0.5368, 0.1609]], "relaxed_in": "r²SCAN", "starting_structure": "a measured one from the Crystallography Open Database"}, "ground_state": {"method": "r²SCAN", "program": "dft", "energy_above_hull_meV_per_atom": 0, "magnetic_order": "none"}, "notes_on_the_results": {"notes": ["The conductivity isn't settled, since the calculation gives its phonons a mean width of 30.6% of their frequencies, counting none as over 100%, which is too wide for the method, whose limit is 8%. That width may be the method's error, since the crystal has stiff bonds, with phonons up to 3430 cm⁻¹, and where such bonds swing, as in a molecular ion, this method can overstate four-phonon scattering. Without four-phonon scattering, whose calculated rates are unsure once they are so high, the mean width would be 7.0%. The fitted force constants give no imaginary phonon.", "The solution itself came to 1.14 W/(m K), as a mean over directions. That and the figures below may be far off, and count as no values. In our tests, crystals that were too anharmonic mostly came out at 0.4 to 0.9 times their measured conductivities, but CuI at 4 times. The force constants were fitted to the forces in 70 randomly displaced supercells, with Born charges found by perturbation theory with r²SCAN.", "By direction, the solution came to 1.00 W/(m K) along a, 1.41 along b and 0.94 along c, and its principal values are 0.91, 1.11 and 1.41. The lowest lies 20° from c.", "The heat capacity is 2.65 MJ/(m³ K). In displacements as large as classical thermal motion's, the cubic forces are 20% of the harmonic ones. The strongest bonds set that figure, which says little of a loosely held atom. Over all the modes, most of which carry little heat, the phonons' widths are on average 30.6% of their frequencies, and would be 7.0% without four-phonon scattering. Four-phonon collisions make 62% of the scattering of those that carry the heat.", "Half of the heat is carried by phonons below 76 cm⁻¹, and nine tenths below 557, in a spectrum that reaches 3430 and whose widest gap runs from 1243 to 3395. Half is carried by free paths of over 0.31 nm, in modes that hold 1.9% of the heat capacity. Half is carried by phonons that are faster than 1.6 km/s, and half by those that live longer than 0.23 ps. These medians follow whichever modes still carry the heat, so more scattering can raise them.", "By frequency, in steps of 200 cm⁻¹ from zero, the shares of the heat are 72, 13, 6, 0, 2 and 5%, with 2% above 1200. By branch, counted from the lowest at each wavevector, the first 6 carry 13, 22, 9, 1, 0 and 1%, and the other 126 together 54%.", "These are the 8 modes with the largest shares of the heat on this mesh of 125 wavevectors, each with its number of equivalent wavevectors, its frequency, speed and lifetime, and their joint share: branch 2 at q = (1/5, 0, −1/5), ×2, 27 cm⁻¹, 3.5 km/s, 1.9 ps, 7.2%; branch 2 at q = (0, 0, 1/5), ×2, 22 cm⁻¹, 2.7 km/s, 3.1 ps, 5.5%; branch 3 at q = (0, 1/5, 0), ×2, 35 cm⁻¹, 4.3 km/s, 0.97 ps, 4.3%; branch 1 at q = (0, 0, 1/5), ×2, 18 cm⁻¹, 2.4 km/s, 2.3 ps, 3.4%; branch 1 at q = (0, 1/5, 0), ×2, 16 cm⁻¹, 2.2 km/s, 2.9 ps, 3.4%; branch 2 at q = (0, 1/5, 1/5), ×4, 27 cm⁻¹, 2.6 km/s, 1.1 ps, 3.0%; branch 3 at q = (1/5, 0, −1/5), ×2, 34 cm⁻¹, 3.4 km/s, 0.51 ps, 1.8%; branch 1 at q = (1/5, 0, 0), ×2, 18 cm⁻¹, 1.7 km/s, 1.4 ps, 1.2%. The modes nearest Γ also stand for the longer waves that the mesh misses, so their shares, and those of the lowest frequencies, depend on the mesh. The four-phonon rates are sampled at random, so the lifetime and share of a mode that is scattered mostly that way can be far off.", "It would be 25% higher without four-phonon scattering, the same with one isotope of each element, and the same by relaxation times, which treat every collision as resisting the flow. Tunnelling between modes gives 93% of it, or 1.1 W/(m K), which is left out of the shares of the heat above. In grains of 100 nm, whose walls scatter every phonon, it is 1.14 W/(m K), or 100% as much. That includes 1.1 W/(m K) of tunnelling, which was calculated again with the walls' scattering added to the modes' widths. Of the heat in those grains, tunnelling aside, half is carried below 80 cm⁻¹ and nine tenths below 561, and the lowest three branches carry 43%. With tunnelling, the conductivity within such a grain is 0.99 W/(m K) along a, 1.41 along b and 0.94 along c. Tunnelling isn't calculated again for the mean values without four-phonon scattering and with one isotope of each element, but is held at 1.1 W/(m K).", "By the fitted force constants, the lowest optical mode at Γ is 50 cm⁻¹, with 61% of its kinetic energy on Tl, 28% on O and 11% on P; and the lowest mode of the waves that double the cell, at q = (1/2, 0, 0), is 27 cm⁻¹, with 50% of its kinetic energy on Tl, 38% on O and 12% on P. Under 40 cm⁻¹ the fit can be off by tens of cm⁻¹, and can hide a weak instability. A mode can be low because its atoms are heavy, so these shares needn't show which atom is held most loosely.", "At 600 K its phonons are strongly damped. Heat then also shifts their frequencies, which is left out, and can change the value by a third or more. The widths and the four-phonon share may be too high, and the conductivity too low, since the crystal has stiff bonds, with phonons up to 3430 cm⁻¹, and where such bonds swing, as in a molecular ion, this method can overstate four-phonon scattering. Hydrogen's zero-point motion is large, and its effect on the force constants is left out. In our test, r²SCAN gave LiH 1.5 times its measured conductivity, and NaH 3 times a pressed pellet's.", "A separate calculation of its harmonic spectrum, by frozen waves, found no imaginary mode at its own wavevectors."]}, "run_times": {"this_property": ["Drawing of randomly displaced supercells: 7 s on 4 vCPUs (Intel Xeon).", "r²SCAN single point, 74 runs: from 5 s (132 atoms, 2 k-points) to 81 s (220 atoms, 4 k-points) on 16 vCPUs, summing to 33 min.", "r²SCAN DFPT permittivity and Born charges with their ground state (44 atoms, 24 k-points, further k-points of its own for the field's response): 39 s on 16 vCPUs (AMD EPYC).", "phono3py and FourPhonon, phonon Boltzmann transport with three-phonon scattering and randomly sampled four-phonon processes, after a fit of force constants to given forces (44 atoms, 125 three-phonon q-points): 18 min on 16 vCPUs (Intel Xeon).", "Together these used 14 vCPU-hours."]}}